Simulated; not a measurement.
{"fragment": "H", "formula": "H", "covered_by": "acac*, 3 in the cell, or 1.7 a nm²", "abbreviations": {"acac": "acetylacetonate, C5H7O2"}, "face": "Rh(211)", "about": "Part of a network of reactions for the thermal atomic layer deposition of Rh on itself. The slab was cut from the crystal at rev-vdW-DF2's lattice (a = 3.811 Å), and is 8.4 Å thick, with its lowest 50% of atoms held. It has (111) terraces three atoms wide, between (100) steps. In rev-vdW-DF2's tests of this slab with Cl, CO and an adatom, a finer k-mesh than the energies' moved an energy of adsorption by up to 0.02 eV (1.3%), a wider cell (where the site was the same) by 0.006 eV (0.4%), and more held layers by 0.03 eV (1.7%), where the percentages are of those energies' mean size. The clean slab has no moment in rev-vdW-DF2, but r²SCAN+rVV10 has a magnetic state that is 2 meV an atom lower, which isn't used.", "method": "Plane-wave PAW DFT in our DFT code. rev-vdW-DF2 made the structures and vibrations, from starts that learned potentials proposed, and r²SCAN+rVV10, optB88-vdW and RPBE are single points on those structures. optB88-vdW is close kin to rev-vdW-DF2, so their agreement shows little. RPBE has no dispersion, so it binds large fragments too weakly, to the slab and to each other. A star marks what is adsorbed. Energies are electronic, with no zero-point energy unless they say so. PET-MAD ran with D3 dispersion. The slab is Rh120, with its lowest 60 atoms held, in a cell of 1.78 nm² by 25 Å, with a dipole correction. Its k-mesh is 2×2 shifted for structures and 2×2 shifted for energies, which are extrapolated from a Gaussian smearing of 0.2 eV. Each energy had a search for lower electronic states. rev-vdW-DF2's also tested for a magnet, and the other methods have spin only where it found one. In a bond or a structure the slab's atoms are marked (s) and the layer's (l), and z is from the slab's highest atom under the layer alone. Atoms count as bonded within 1.22 times the sum of their covalent radii plus 0.1 Å, and hollows of different stacking aren't told apart. Wavenumbers are with the slab held still, so by the reduced mass the stretch of a bond to one of its atoms is too low, by up to about half where that atom is much the lighter. The layer is held still too, so the stretch of a heavy atom's bond to one of its light atoms can be several times too low. The layer's copies are spectators, and whatever the equation names is added to them. Every structure has that same count, which stay whole on the slab but are arranged anew, and its energy is taken against the layer alone, as its own search arranged it, which needn't be the lowest way. What is added can squeeze the spectators into the rest of a small cell, which can cost more than on a wide face at this coverage. Only a metal atom that is added, bare or in a complex, may bond to spectators, and not if one of its ligands is their like. Any other bond to one counts as another species, and so as another step. Whether such a layer would form, or last at a process's temperature, isn't tested here.", "the_layer_alone_in_rev-vdW-DF2": {"copies_by_their_bonds": {"C to 1 Rh (×2); O to 1 Rh (×2)": 2, "C to 1 Rh (×3); O to 1 Rh (×2)": 1}}, "known_errors": ["Against 9 binding energies of H, O and small molecules on Ru, Rh and Ir, derived from measurements, the mean absolute error was 0.33 eV (29% of the mean size) in rev-vdW-DF2, 0.49 (43%) in r²SCAN+rVV10, 0.33 (29%) in optB88-vdW and 0.29 (25%) in RPBE. In rev-vdW-DF2, all of them were too strong. RPBE's error is mostly that of NH₃ and two alkanes, which it binds too weakly or not at all. In rev-vdW-DF2, 7 differences between them of over 0.2 eV (0.61 on average) were 25% off, and 100% had the right sign. So rev-vdW-DF2 missed our pass mark (0.2 eV and 25%, with differences under 50% off and 85% right in sign). Trends between faces are barely tested. No measured case had a halogen, a precursor or a large ligand, or was on Mo or a compound.", "That check is of clean faces. Among spectators only two values were checked, water's binding among O on Ru and CO's barrier to burning among O on Rh (with 0.44 of a layer, against the measured 0.5), and the mean absolute error was 0.18 eV (20% of the mean size) in rev-vdW-DF2, 0.33 (37%) in r²SCAN+rVV10, 0.18 (21%) in optB88-vdW and 0.27 (30%) in RPBE. These are too few for a pass.", "A lower arrangement may exist. A fragment that is no step's reactant has seldom had such a start.", "Of 161 random states and tops on covered faces, a search twice as long from another seed found one lower by over 0.1 eV for 29 (18%), by 1.12 eV at most, and only a higher one for 25. It found one for 1 of the 2 that had none.", "In 14 random cases with no spin in the narrower cells, VASP's r²SCAN+rVV10 gave the saddles' heights over their two ends within 0.008 eV of this program's on average (1.0% of their mean size), and 0.04 eV at worst."], "search": "The learned potential PET-MAD relaxed 66 starts, and then 32 changes to the lowest. Some were set aside, as a spectator broke up (4 starts); it bonded to a spectator (3 starts). Another learned potential relaxed the lowest again. DFT relaxed 4 of the proposed structures.", "reaction": "0.5 H2(g) → H*", "its_energy_eV": {"covered": {"rev-vdW-DF2": -0.57, "r²SCAN+rVV10": -0.69, "optB88-vdW": -0.53, "RPBE": -0.43, "range": "0.26 eV, 47% of their mean size (0.16 eV without RPBE)", "signs": "agree"}, "clean": {"rev-vdW-DF2": -0.56, "r²SCAN+rVV10": -0.68, "optB88-vdW": -0.52, "RPBE": -0.43}}, "rise_from_the_clean_face_eV": {"rev-vdW-DF2": -0.01, "r²SCAN+rVV10": -0.01, "optB88-vdW": -0.01, "RPBE": 0.0, "range": "0.01 eV, of values near zero (0.00 eV without RPBE)", "signs": "too near zero to tell"}, "in_rev-vdW-DF2": {"bonded": "H to 2 Rh", "bonded_on_the_clean_face": "H to 2 Rh", "bonds_to_the_slab_Å": {"H1–Rh(s)": [1.76, 1.76]}, "bader_charge_e": -0.18, "work_function_eV": {"the_layer_alone": 4.52, "with_it": 4.55}, "wavenumbers_cm-1": "313 1021 1303", "to_the_nearest_spectators_Å": ["H1–H(l) 4.05", "H1–H(l) 4.21", "H1–H(l) 4.37"], "structure_Å": "H1 0.00 0.00 0.97; Rh(s) -0.74 1.21 -0.07; Rh(s) -0.22 -1.40 -0.07; H(l) 2.48 -3.02 2.02; H(l) 3.90 -1.20 2.02; H(l) 2.58 3.08 2.68"}, "notes": ["Some of the clean face's values are from a cell of another width."], "run_times": ["a search for a fragment's layers with the learned potential PET-MAD (260 atoms): 11,988 s on 16 vCPUs (AMD EPYC).", "anneals by molecular dynamics, and relaxations with a learned potential, and not DFT (162 atoms): 139 s on one shared H100.", "relaxations with a learned potential, and not DFT, 2 runs (162 to 163 atoms): 3 s each on one shared H100.", "rev-vdW-DF2 relaxation of a slab in our DFT code, 8 runs (162 to 163 atoms): 449 to 3,097 s each on 16 vCPUs (AMD EPYC, Intel Xeon).", "rev-vdW-DF2 single point on a slab in our DFT code, with a search for lower electronic states, 4 runs (162 to 163 atoms): 250 to 669 s each on 16 vCPUs (AMD EPYC, Intel Xeon).", "a search for a fragment's poses with the learned potential PET-MAD (121 atoms): 96 s on 16 vCPUs (AMD EPYC).", "a search for a fragment's poses among spectators with the learned potential PET-MAD (163 atoms): 698 s on 16 vCPUs (Intel Xeon).", "r²SCAN+rVV10 single point on a slab in our DFT code, with a search for lower electronic states, 2 runs (162 to 163 atoms): 286 to 605 s each on 16 vCPUs (AMD EPYC, Intel Xeon).", "optB88-vdW single point on a slab in our DFT code, with a search for lower electronic states, 2 runs (162 to 163 atoms): 106 to 152 s each on 16 vCPUs (AMD EPYC).", "RPBE single point on a slab in our DFT code, with a search for lower electronic states, 2 runs (162 to 163 atoms): 128 to 221 s each on 16 vCPUs (Intel Xeon).", "rev-vdW-DF2 force constants of an adsorbate by finite differences in our DFT code (163 atoms): 264 s on 16 vCPUs (AMD EPYC)."]}